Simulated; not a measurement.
{"formula": "SrSc2Te4", "space_group": "Pnma", "property": "electric field gradients and quadrupole couplings", "method": {"name": "r²SCAN+rVV10", "program": "dft", "known_error": "In our tests on 74 crystals, 83 quadrupole couplings of various elements lay typically 10% from the measured ones, and within 25% four times in five, though small ones can be far off."}, "notes": ["The gradients are for atoms at rest. Vzz is the tensor's principal value of largest size. A coupling is the size of eQVzz/h, for the isotope's tabulated quadrupole moment Q (Stone, IAEA, INDC(NDS)-0833, 2021). A site's number counts its element's sites in the structure's order.", "Spin–orbit coupling is left out, which can move the gradients at and beside Te. In our tests it moved some heavy elements' by next to nothing, and Bi's in Bi₂Se₃ by over half.", "The remaining notes are on the crystal's structure and ground state.", "Without spin–orbit coupling, a narrow gap in r²SCAN+rVV10 of a compound of Sb, Te, Hg or Tl can be too wide as well as too narrow.", "With spin–orbit coupling a gap in r²SCAN+rVV10 is usually too narrow, so it needn't be nearer the real one than the gap without."], "caution": "Some of these results are doubtful; see the notes after them.", "structure": {"cell": {"a": 13.203, "b": 4.229, "c": 15.368}, "sites": [["Sr", "4c", 0.238, 0.25, 0.1729], ["Sc", "4c", 0.0536, 0.25, 0.3883], ["Sc", "4c", 0.0845, 0.25, 0.9059], ["Te", "4c", 0.0933, 0.25, 0.5735], ["Te", "4c", 0.2981, 0.25, 0.8424], ["Te", "4c", 0.3757, 0.25, 0.5324], ["Te", "4c", 0.4682, 0.25, 0.2857]], "relaxed_in": "r²SCAN+rVV10", "starting_structure": "a calculated one from the Materials Project"}, "values": {"sites": {"Sr": {"Vzz_1e21_V_per_m2": 0.43, "asymmetry": 0.91, "isotope": "87Sr", "quadrupole_coupling_size_MHz": 3.17, "highest_NQR_line_MHz": 0.49}, "Sc1": {"Vzz_1e21_V_per_m2": -0.5, "asymmetry": 0.67, "Vzz_axis": "towards a neighbouring Te", "isotope": "45Sc", "quadrupole_coupling_size_MHz": 2.68, "highest_NQR_line_MHz": 0.546}, "Sc2": {"Vzz_1e21_V_per_m2": -0.41, "asymmetry": 0.61, "Vzz_axis": "at 50° to its shortest bond (to Te)", "isotope": "45Sc", "quadrupole_coupling_size_MHz": 2.15, "highest_NQR_line_MHz": 0.444}, "Te1": {"Vzz_1e21_V_per_m2": -2.64, "asymmetry": 0.82}, "Te2": {"Vzz_1e21_V_per_m2": -3.85, "asymmetry": 0.21}, "Te3": {"Vzz_1e21_V_per_m2": -2.29, "asymmetry": 0.26}, "Te4": {"Vzz_1e21_V_per_m2": 4.77, "asymmetry": 0.32}}}, "ground_state": {"method": "r²SCAN+rVV10", "program": "dft", "energy_above_hull_meV_per_atom": 0, "magnetic_order": "none"}, "notes_on_the_results": {"notes": ["Where the asymmetry is near 1, Vzz's sign and axis say little.", "The remaining notes are on the crystal's structure and ground state.", "The ground state's band edges weren't searched for again with spin–orbit coupling, so its gap with that may be too wide."]}, "run_times": {"this_property": ["r²SCAN+rVV10 single point with electric field gradients (28 atoms, 60 k-points): 27 s on 16 vCPUs (AMD EPYC)."]}}